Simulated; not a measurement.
{"formula": "VFeRuGa", "space_group": "F-43m", "property": "band gap", "method": {"name": "HSE06, without phonons or spin–orbit coupling", "program": "dft", "known_error": "In our tests HSE06 closed several narrow gaps, of up to 0.3 eV, and an optical one of 0.75 eV. A zero can also be false where the real crystal has a lower symmetry."}, "notes": ["The remaining notes are on the crystal's structure and ground state.", "r²SCAN puts the magnetic metals Cr, Fe and Co too low in energy beside many of their compounds, so one that has been made can seem unstable, most of all where that element is among its competing phases."], "caution": "Some of these results are doubtful; see the notes after them.", "values": {"band_gap_eV": 0.0}, "structure": {"cell": {"a": 5.853}, "sites": [["V", "4a", 0, 0, 0], ["Fe", "4c", 0.25, 0.25, 0.25], ["Ru", "4d", 0.75, 0.75, 0.75], ["Ga", "4b", 0.5, 0.5, 0.5]], "relaxed_in": "r²SCAN", "starting_structure": "a calculated one from the Open Quantum Materials Database"}, "ground_state": {"method": "r²SCAN", "program": "dft", "energy_above_hull_meV_per_atom": 57, "band_gap_eV": 0.0, "magnetic_order": "antiferromagnetic"}, "notes_on_the_results": {"notes": ["The valence and conduction bands overlap, by at least 0.64 eV.", "The moments change markedly in HSE06: one on Fe is 2.61 μB, against 1.05 μB in r²SCAN.", "In a metal a hybrid usually overstates the moments of d electrons, so the larger moment needn't be the right one.", "The remaining notes are on the crystal's structure and ground state.", "Only some starts reach its moments, and DFT often gives such a metal moments that the real one lacks, so this one's may not be real."]}, "run_times": {"this_property": ["HSE06 single point with band energies (8 atoms, 196 k-points, bands at 2 k-points, spin-polarised): 64 s on 16 vCPUs (AMD EPYC).", "HSE06 single point (8 atoms, 196 k-points, spin-polarised): 33 s on 16 vCPUs (AMD EPYC).", "Together these used 26 vCPU-minutes."]}}